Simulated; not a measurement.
{"formula": "CaAu2Cl8", "space_group": "C2/c", "property": "relaxed structure and formation energy", "method": {"name": "r²SCAN+rVV10", "program": "our DFT code", "known_error": "On crystals of molecules or chains in our tests, it missed measured formation enthalpies by 0.07 eV per atom and volumes by 3% on average. Its competing phases and elements may have used any of our builds. Put on one zero, their energies agreed within 0.13 meV per atom in nine of ten, but about one magnetic run in fifty ended in another state."}, "notes": ["DFT took every step of the relaxation. No distortion of lower symmetry was looked for, except any that an order of spins or orbitals brings, so the crystal may be unstable against one.", "The values with spin–orbit coupling rest on a further run, with no atom moved. All the others leave it out. In our tests on six compounds, our DFT code and VASP differed by 0.01 eV per atom on average in the coupling's effect on the formation energy.", "The hull is built from a list of measured and predicted phases of these elements, in the same method. Most of those were relaxed by a learned potential and then loosely by DFT, which in a few left the potential's cell as it was.", "In our tests the cohesive energies of 22 transition metals missed by 0.4 eV per atom on average, and a compound carries its elements' errors in proportion.", "A label such as Cl1 counts that element's sites, in the structure's order.", "The formation energy is relative to fcc Ca, fcc Au and Cl₂ molecules.", "Our list of phases has no other structure of this formula, so none was compared.", "In our tests on compounds of Rh, Ir, Pd, Pt or Au with oxygen or a halogen, the gap in r²SCAN+rVV10 was typically 30 to 50% narrower than HSE06's, which may itself be too wide."], "caution": "Some of these results are doubtful; see the notes after them.", "structure": {"cell": {"a": 17.189, "b": 7.448, "c": 12.256, "beta": 130.76}, "sites": [["Ca", "4e", 0, 0.2269, 0.25], ["Au", "8f", 0.2489, 0.0871, 0.3638], ["Cl", "8f", 0.1, 0.1893, 0.1465], ["Cl", "8f", 0.1033, 0.48, 0.9209], ["Cl", "8f", 0.1568, -0.0063, 0.4324], ["Cl", "8f", 0.1575, 0.3094, 0.6945]], "relaxed_in": "r²SCAN+rVV10", "before_relaxation": {"source": "a guess, made by putting other elements into another crystal's structure, and relaxing or resizing it with learned potentials", "space_group": "C2/c", "cell": {"a": 17.723, "b": 7.841, "c": 12.656, "beta": 131.82}, "sites": [["Ca", "4e", 0, 0.2372, 0.25], ["Au", "8f", 0.2473, 0.101, 0.3679], ["Cl", "8f", 0.1027, 0.2099, 0.1564], ["Cl", "8f", 0.1089, 0.4844, 0.9233], ["Cl", "8f", 0.1515, 0.0048, 0.4216], ["Cl", "8f", 0.158, 0.2967, 0.6803]]}}, "values": {"formation_energy_eV_per_atom": -1.105, "energy_above_hull_meV_per_atom": 0, "cohesive_energy_eV_per_atom": 2.95, "band_gap_eV": 1.78, "gap_is_direct": true, "least_direct_gap_eV": 1.78, "density_g_per_cm3": 4.01, "volume_Å3_per_atom": 27.01, "magnetic_order": "none", "formation_energy_with_spin_orbit_eV_per_atom": -1.115, "band_gap_with_spin_orbit_eV": 1.73, "least_direct_gap_with_spin_orbit_eV": 1.74, "dimensions_of_bonding": 1, "is_polar": false, "nearest_neighbours_Å": {"Au–Cl": 2.28, "Ca–Cl": 2.72}, "neighbours": {"Ca": "6 Cl (2 at 2.72, 2 at 2.73 and 2 at 2.74 Å) [CaCl₆ octahedron, angles 74 to 101°]", "Au": "4 Cl at 2.28 to 2.33 Å [AuCl₄ square]", "Cl1": "1 Au at 2.31 Å and 1 Ca at 2.74 Å", "Cl2": "1 Au at 2.30 Å and 1 Ca at 2.73 Å", "Cl3": "1 Au at 2.33 Å and 1 Ca at 2.72 Å", "Cl4": "1 Au at 2.28 Å"}, "shortest_distances_of_other_pairs_Å": {"Ca–Au": 3.68}, "lowest_mixture_of_other_formulas": [{"formula": "AuCl3", "space_group": "P2_1/c", "share_of_atoms": 0.727, "formation_energy_eV_per_atom": -0.456}, {"formula": "CaCl2", "space_group": "Pbca", "share_of_atoms": 0.273, "formation_energy_eV_per_atom": -2.808, "structure_is_by_analogy": true}], "energy_above_that_mixture_meV_per_atom": -7, "lower_form_from_a_second_start": {"space_group": "C2/c", "cell": {"a": 14.748, "b": 8.193, "c": 10.868, "beta": 119.9}, "sites": [["Ca", "4e", 0, 0.26, 0.25], ["Au", "8f", 0.2752, 0.0935, 0.408], ["Cl", "8f", 0.1761, 0.2304, 0.1975], ["Cl", "8f", 0.1287, 0.4596, 0.8793], ["Cl", "8f", 0.123, -0.0255, 0.3726], ["Cl", "8f", 0.072, 0.2846, 0.5527]]}}, "notes_on_the_results": {"notes": ["Through its 6 Cl, Ca shares edges with 2 Au, and corners with 2 Au. Through its 4 Cl, Au shares an edge with 1 Ca, and a corner with 1 Ca.", "The strongest bonds, judged by their lengths, form chains, and the shortest contact between those is Au–Cl at 3.35 Å.", "Started from a learned potential's guess instead, DFT relaxes the crystal into another form, with space group C2/c and 25.87 Å³ per atom, which is 12 meV per atom lower, and which the energy above the hull doesn't count.", "Neighbours in that form: Ca has 8 Cl at 2.85 to 2.93 Å [CaCl₈ cube]. Au has 4 Cl at 2.30 Å [AuCl₄ square]. Cl1 has 1 Au at 2.30 Å and 1 Ca at 2.93 Å. Cl2 has 1 Au at 2.30 Å and 1 Ca at 2.86 Å. Cl3 has 1 Au at 2.30 Å and 1 Ca at 2.85 Å. Cl4 has 1 Au at 2.30 Å and 1 Ca at 2.92 Å. The shortest Au–Au distance is 3.55 Å and Ca–Au 3.74 Å.", "In that form the strongest bonds, judged by their lengths, form chains, and the shortest contact between those is Au–Cl at 3.39 Å.", "The other values and the later notes are of the crystal, and not of that form.", "The CaCl₂ in the mixture lies 10 meV per atom below a measured form, which is in space group Pnnm (COD 1011280).", "No moments survive from a start with parallel spins.", "The band gap is direct, at Γ. The valence bands are as high at a point near k = (0.99, 0, −0.35), to within 0.01 eV. Here k is in the reciprocal axes of the conventional cell."]}, "run_times": {"relaxation_and_ground_state": ["The learned potential PET-MAD, first guess at the structure, which DFT may not use (22 atoms): 15 s on 4 vCPUs (AMD EPYC).", "Our DFT code, r²SCAN+rVV10 single point, 2 runs (22 atoms, 18 k-points, spin-polarised): 13 to 17 s each on 16 vCPUs (Intel Xeon).", "Our DFT code, r²SCAN+rVV10 single point (22 atoms, 16 k-points): 30 s on 4 vCPUs (Intel Xeon).", "Our DFT code, r²SCAN+rVV10 relaxation, 6 runs (22 atoms): from 12 s (16 k-points, 4 steps) to 22 s (18 k-points, 7 steps) on 16 vCPUs (Intel Xeon), summing to 1.7 min.", "Our DFT code, r²SCAN+rVV10 single point with band energies, 2 runs (22 atoms, 18 k-points): 12 s (bands at 17 k-points) and 26 s (bands at 46 k-points) on 16 vCPUs (Intel Xeon).", "Our DFT code, r²SCAN+rVV10+SOC single point with band energies (22 atoms, 16 k-points, bands at 14 k-points): 38 s on 16 vCPUs (Intel Xeon).", "Together these used 59 vCPU-minutes."]}}